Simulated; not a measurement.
{"series": "Wet etching of SiF₃–Ge(SiH₃)₃, with 3 further water molecules", "what_changes": "the etchant", "about": "These values are gathered from the members' own records, and the series may have further members that aren't given here. A pair of members is compared in the methods that have both. The methods disagree on it if two put it in opposite orders, each by more than any stated margin, and it's otherwise too close to tell if one is within that margin. Signs are counted likewise. A percentage is null where the mean size is within the margin. Agreement between methods doesn't show that they're right.", "quantities": [{"quantity": "the free-energy barrier at 25 °C, in kJ/mol, as the largest rise from the separate reactants, their complex or an intermediate", "methods_and_checks": ["Each cluster is a free molecule, whose name gives the bond that breaks after a dash, or as atoms 1 and 2 of its SMILES, and one step's rate isn't a film's etch rate. The functionals' values are def2-TZVPD single points by PySCF 2.15.1, in SMD water unless another continuum is named, on B3LYP-D4's structures, which a learned potential proposed, and with B3LYP-D4's vibrations. Any CCSD(T) is Psi4 1.11's DLPNO, with MP2's correction to the basis limit and ωB97M-V's solvation. The separate reactants are the cluster alone, and the etchant with its waters, each at 1 mol/L but for water, which is pure. Every method's barrier is along the path whose top is the lowest found by ωB97M-V, though it may start from a minimum beside that path, and every method's highest free energy is on that same path, which needn't be the lowest by the other methods. These calculations missed their check against measurements. ωB97M-V's barriers are 13 kJ/mol (17%) off on average for molecules in water, and order 49 of 53 clearly different pairs rightly, but its differences are about as far off as the measured ones are large. Against films' etch rates it's 27 kJ/mol (30%) off for Si, Ge and their compounds, and 44 (54%) too low for metals' oxides. It orders only 24 of 35 clear pairs of films rightly, and wrongly makes nitride faster than silica in dilute HF, and Ge slower than Si in H₂O₂.", {"for": ["OH⁻"], "about": "Water's own path also runs in such a bath, so a barrier above water's doesn't mean that this etchant slows the step."}, {"for": ["H₂O₂, as an oxidant", "HO₂⁻, as an oxidant", "peracetic acid, as an oxidant"], "about": "In our oxidations by peroxides, ωB97M-V is on average 14 kJ/mol (about 12% of the barrier) above CCSD(T) at 100 highest saddles whose O–O is over 1.7 Å, by up to 49, but on average level with it at 292 shorter ones. So a barrier with a long O–O is probably too high, and its choice between two mechanisms with unlike O–O lengths is unreliable."}, {"for": ["H₂O₂, as an oxidant", "HO₂⁻, as an oxidant", "peracetic acid, as an oxidant"], "about": "The products' complex is the lowest oxidised form that was found, which may lie further steps beyond the last saddle."}], "members": [{"member": "water", "note": "Associative.", "ωB97M-V": 54.5, "PBE0-D3(BJ)": 56.4, "r²SCAN-D4": 50.2, "LC-ωPBE-D3(BJ)": 71.3, "ωB97M-V in C-PCM": 77.0}, {"member": "OH⁻", "note": "Associative. Its record lists a doubt.", "ωB97M-V": 33.6, "PBE0-D3(BJ)": 38.2, "r²SCAN-D4": 33.2, "LC-ωPBE-D3(BJ)": 46.1, "ωB97M-V in C-PCM": 38.6}, {"member": "HF", "note": "Associative. Its record lists a doubt.", "ωB97M-V": 62.5, "PBE0-D3(BJ)": 65.7, "r²SCAN-D4": 55.1, "LC-ωPBE-D3(BJ)": 84.6, "ωB97M-V in C-PCM": 80.4}, {"member": "F⁻", "note": "Associative. Its record lists a doubt.", "ωB97M-V": 26.3, "PBE0-D3(BJ)": 33.6, "r²SCAN-D4": 26.6, "LC-ωPBE-D3(BJ)": 40.4, "ωB97M-V in C-PCM": 36.2}, {"member": "HF₂⁻", "note": "Associative. Its record lists a doubt.", "ωB97M-V": 29.4, "PBE0-D3(BJ)": 36.4, "r²SCAN-D4": 26.7, "LC-ωPBE-D3(BJ)": 38.0, "ωB97M-V in C-PCM": 31.8}, {"member": "H₂O₂, as an oxidant", "note": "Oxidation in several steps.", "ωB97M-V": 56.6, "PBE0-D3(BJ)": 44.0, "r²SCAN-D4": 28.1, "LC-ωPBE-D3(BJ)": 74.1, "ωB97M-V in C-PCM": 67.2}, {"member": "HO₂⁻, as an oxidant", "note": "Oxidation in several steps.", "ωB97M-V": 39.7, "PBE0-D3(BJ)": 36.7, "r²SCAN-D4": 30.1, "LC-ωPBE-D3(BJ)": 59.3, "ωB97M-V in C-PCM": 35.7}, {"member": "peracetic acid, as an oxidant", "note": "Oxidation in several steps.", "ωB97M-V": 40.7, "LC-ωPBE-D3(BJ)": 51.9, "ωB97M-V in C-PCM": 63.5}]}, {"quantity": "the path's highest free energy above the separate reactants at 25 °C, in kJ/mol", "methods_and_checks": ["Each cluster is a free molecule, whose name gives the bond that breaks after a dash, or as atoms 1 and 2 of its SMILES, and one step's rate isn't a film's etch rate. The functionals' values are def2-TZVPD single points by PySCF 2.15.1, in SMD water unless another continuum is named, on B3LYP-D4's structures, which a learned potential proposed, and with B3LYP-D4's vibrations. Any CCSD(T) is Psi4 1.11's DLPNO, with MP2's correction to the basis limit and ωB97M-V's solvation. The separate reactants are the cluster alone, and the etchant with its waters, each at 1 mol/L but for water, which is pure. Every method's barrier is along the path whose top is the lowest found by ωB97M-V, though it may start from a minimum beside that path, and every method's highest free energy is on that same path, which needn't be the lowest by the other methods. These calculations missed their check against measurements. ωB97M-V's barriers are 13 kJ/mol (17%) off on average for molecules in water, and order 49 of 53 clearly different pairs rightly, but its differences are about as far off as the measured ones are large. Against films' etch rates it's 27 kJ/mol (30%) off for Si, Ge and their compounds, and 44 (54%) too low for metals' oxides. It orders only 24 of 35 clear pairs of films rightly, and wrongly makes nitride faster than silica in dilute HF, and Ge slower than Si in H₂O₂.", {"for": ["OH⁻"], "about": "Water's own path also runs in such a bath, so a barrier above water's doesn't mean that this etchant slows the step."}, {"for": ["H₂O₂, as an oxidant", "HO₂⁻, as an oxidant", "peracetic acid, as an oxidant"], "about": "In our oxidations by peroxides, ωB97M-V is on average 14 kJ/mol (about 12% of the barrier) above CCSD(T) at 100 highest saddles whose O–O is over 1.7 Å, by up to 49, but on average level with it at 292 shorter ones. So a barrier with a long O–O is probably too high, and its choice between two mechanisms with unlike O–O lengths is unreliable."}, {"for": ["H₂O₂, as an oxidant", "HO₂⁻, as an oxidant", "peracetic acid, as an oxidant"], "about": "The products' complex is the lowest oxidised form that was found, which may lie further steps beyond the last saddle."}], "members": [{"member": "water", "ωB97M-V": 54.5, "PBE0-D3(BJ)": 56.4, "r²SCAN-D4": 50.2, "LC-ωPBE-D3(BJ)": 71.3, "ωB97M-V in C-PCM": 77.0}, {"member": "OH⁻", "ωB97M-V": 33.6, "PBE0-D3(BJ)": 38.2, "r²SCAN-D4": 33.2, "LC-ωPBE-D3(BJ)": 38.2, "ωB97M-V in C-PCM": 38.6}, {"member": "HF", "ωB97M-V": 62.5, "PBE0-D3(BJ)": 65.7, "r²SCAN-D4": 54.4, "LC-ωPBE-D3(BJ)": 84.6, "ωB97M-V in C-PCM": 80.4}, {"member": "F⁻", "ωB97M-V": 26.3, "PBE0-D3(BJ)": 33.6, "r²SCAN-D4": 26.6, "LC-ωPBE-D3(BJ)": 31.3, "ωB97M-V in C-PCM": 36.2}, {"member": "HF₂⁻", "ωB97M-V": 29.4, "PBE0-D3(BJ)": 36.4, "r²SCAN-D4": 26.7, "LC-ωPBE-D3(BJ)": 38.0, "ωB97M-V in C-PCM": 31.8}, {"member": "H₂O₂, as an oxidant", "ωB97M-V": 56.6, "PBE0-D3(BJ)": 44.0, "r²SCAN-D4": 28.1, "LC-ωPBE-D3(BJ)": 74.1, "ωB97M-V in C-PCM": 67.2}, {"member": "HO₂⁻, as an oxidant", "ωB97M-V": 31.5, "PBE0-D3(BJ)": 36.7, "r²SCAN-D4": 30.1, "LC-ωPBE-D3(BJ)": 38.1, "ωB97M-V in C-PCM": 33.3}, {"member": "peracetic acid, as an oxidant", "ωB97M-V": 40.7, "LC-ωPBE-D3(BJ)": 51.9, "ωB97M-V in C-PCM": 63.5}]}, {"quantity": "the free energy of the whole reaction with the neutral reagent, between separate molecules with no explicit water at 25 °C, in kJ/mol", "methods_and_checks": ["Each cluster is a free molecule, whose name gives the bond that breaks after a dash, or as atoms 1 and 2 of its SMILES, and one step's rate isn't a film's etch rate. The functionals' values are def2-TZVPD single points by PySCF 2.15.1, in SMD water unless another continuum is named, on B3LYP-D4's structures, which a learned potential proposed, and with B3LYP-D4's vibrations. Any CCSD(T) is Psi4 1.11's DLPNO, with MP2's correction to the basis limit and ωB97M-V's solvation. The separate reactants are the cluster alone, and the etchant with its waters, each at 1 mol/L but for water, which is pure.", "Against eight measured equilibria, ωB97M-V's net reactions are 28 kJ/mol (109%) too favourable for the four in which HF replaces a borate's OH, and 6 (47%) off on average for the rest.", {"for": ["HF"], "about": "Against the NBS tables (Wagman et al., J. Phys. Chem. Ref. Data 11, Suppl. 2, 1982), ωB97M-V in SMD hydrates a lone HF 14 kJ/mol (43%) too weakly, and a water 4 kJ/mol (16%) too strongly, which by itself makes the side with HF too high."}], "members": [{"member": "water", "ωB97M-V": -92.7, "PBE0-D3(BJ)": -80.1, "r²SCAN-D4": -94.8, "LC-ωPBE-D3(BJ)": -82.8, "CCSD(T)": -95.1, "ωB97M-V in C-PCM": -98.0}, {"member": "HF", "ωB97M-V": -104.4, "PBE0-D3(BJ)": -90.8, "r²SCAN-D4": -109.5, "LC-ωPBE-D3(BJ)": -92.3, "CCSD(T)": -109.4, "ωB97M-V in C-PCM": -107.3}, {"member": "H₂O₂, as an oxidant", "ωB97M-V": -441.8, "PBE0-D3(BJ)": -423.2, "r²SCAN-D4": -435.9, "LC-ωPBE-D3(BJ)": -434.2, "CCSD(T)": -451.2, "ωB97M-V in C-PCM": -442.0}, {"member": "peracetic acid, as an oxidant", "ωB97M-V": -445.1, "PBE0-D3(BJ)": -424.2, "r²SCAN-D4": -429.8, "LC-ωPBE-D3(BJ)": -438.6, "CCSD(T)": -451.8, "ωB97M-V in C-PCM": -443.4}], "agreement": {"margin": 4.0, "all methods": {"on_each_member's_sign": {"agree": 4, "disagree": 0}, "on_each_pair's_order": {"agree": 5, "disagree": 1}}, "PBE0-D3(BJ) against ωB97M-V": {"on_each_member's_sign": {"agree": 4, "disagree": 0}, "on_each_pair's_order": {"agree": 5, "disagree": 0, "too_close_to_tell": 1}, "mean_difference": 16.4, "mean_absolute_difference_as_percent_of_the_mean_size": 6.1, "mean_absolute_difference_in_changes_between_members_as_percent_of_their_mean_size": 2.1}, "r²SCAN-D4 against ωB97M-V": {"on_each_member's_sign": {"agree": 4, "disagree": 0}, "on_each_pair's_order": {"agree": 5, "disagree": 0, "too_close_to_tell": 1}, "mean_difference": 3.5, "mean_absolute_difference_as_percent_of_the_mean_size": 2.6, "mean_absolute_difference_in_changes_between_members_as_percent_of_their_mean_size": 5.0}, "LC-ωPBE-D3(BJ) against ωB97M-V": {"on_each_member's_sign": {"agree": 4, "disagree": 0}, "on_each_pair's_order": {"agree": 5, "disagree": 0, "too_close_to_tell": 1}, "mean_difference": 9.03, "mean_absolute_difference_as_percent_of_the_mean_size": 3.3, "mean_absolute_difference_in_changes_between_members_as_percent_of_their_mean_size": 1.4}, "CCSD(T) against ωB97M-V": {"on_each_member's_sign": {"agree": 4, "disagree": 0}, "on_each_pair's_order": {"agree": 5, "disagree": 0, "too_close_to_tell": 1}, "mean_difference": -5.87, "mean_absolute_difference_as_percent_of_the_mean_size": 2.2, "mean_absolute_difference_in_changes_between_members_as_percent_of_their_mean_size": 1.6}, "ωB97M-V in C-PCM against ωB97M-V": {"on_each_member's_sign": {"agree": 4, "disagree": 0}, "on_each_pair's_order": {"agree": 5, "disagree": 0, "too_close_to_tell": 1}, "mean_difference": -1.67, "mean_absolute_difference_as_percent_of_the_mean_size": 0.9, "mean_absolute_difference_in_changes_between_members_as_percent_of_their_mean_size": 1.7}}}]}